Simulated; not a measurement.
{"formula": "Sc4Pt2Ga5", "space_group": "P2/m", "property": "optical response and colour of a metal", "method": {"name": "r²SCAN", "program": "dft", "known_error": "In our tests on 21 metals, its reflectance near 633 nm missed the measured one by 4 percentage points in the median, but by 19 to 28 in copper, TiN and AuAl₂, and in an earlier test by 38 in VN."}, "notes": ["The spectrum is that of independent particles, without local fields or spin–orbit coupling. The free electrons' damping isn't calculated, but taken as 0.1 eV. The transitions between bands are smeared by 0.1 eV, and their lifetimes, which would smooth peaks and dips, are left out.", "A reflectance is a flat surface's at normal incidence, and the colour is that of its mirror reflection in daylight. They and ε are means over polarisations. The film is free-standing and has that mean ε, and the sunlight is AM1.5G. The sphere is far smaller than the wavelength, and a value for a range is a mean over photon energy. The dip is the lowest clear local minimum from 390 to 750 nm, and its place is only rough.", "The lowest plasmon is taken as the first energy at which ε₁ rises through zero with an ε₂ under 2, or under 5 if that zero is sharp. The strongest peak of energy loss can lie far higher. Over 8 eV ε₁ often grazes zero, so the plasmon can be many eV wide, and another zero could have counted. Its energy hasn't been tested against measurement."], "structure": {"cell": {"a": 6.898, "b": 3.227, "c": 9.048, "beta": 94.12}, "sites": [["Sc", "2m", 0.2495, 0, 0.5563], ["Sc", "2m", 0.3288, 0, 0.1209], ["Pt", "2n", 0.4287, 0.5, 0.3535], ["Ga", "1b", 0, 0.5, 0], ["Ga", "2n", 0.0504, 0.5, 0.3025], ["Ga", "2n", 0.3108, 0.5, 0.8435]], "relaxed_in": "r²SCAN", "starting_structure": "a guess, made by putting other elements into a known structure and scaling its cell"}, "values": {"unscreened_plasma_energy_of_free_electrons_eV": 4.0, "least_unscreened_plasma_energy_over_polarisations_eV": 2.82, "polarisation_of_plasmon_and_onset": "in the direction in which the crystal conducts best", "lowest_plasmon_eV": 13.5, "interband_onset_eV": null, "reflectance_percent": {"450 nm": 50, "550 nm": 53, "633 nm": 61, "650 nm": 63}, "permittivity_at_633_nm": {"ε1": -6.8, "ε2": 16}, "dip_in_reflectance": {"wavelength_nm": 420, "reflectance_percent": 47}, "interband_ε2": {"0.5 eV": 94, "0.75 eV": 57, "1 eV": 42, "1.25 eV": 36, "1.5 eV": 26, "2 eV": 16, "3 eV": 13, "5 eV": 9.5}, "plasmonic_quality_−ε1/ε2_at_633_nm": 0.42, "colour_CIELAB": {"L*": 79, "a*": 4, "b*": 5, "C*": 6}, "sunlight_absorbed_by_an_opaque_piece_percent": 37, "daylight_through_a_10_nm_film_percent": 29, "width_of_hyperbolic_range_eV": 0.0, "absorption_of_a_small_sphere_in_water_um2_per_um3": {"400 to 700 nm": 18, "700 to 1350 nm": 4.2}, "mean_interband_ε2_from_800_to_2500_nm": 47}, "ground_state": {"method": "r²SCAN", "program": "dft", "energy_above_hull_meV_per_atom": 133, "magnetic_order": "none"}, "notes_on_the_results": {"notes": ["The free electrons' plasma energy is 4.00 eV (5.3 along b, 3.5 at 12° from c and 2.8 at 16° from a). The plasmon is given for light polarised in the direction in which the crystal conducts best. That polarisation's ε₁ first rises through zero at 2.97 eV, but with an ε₂ of 11 that is too damped to count as a plasmon. The lowest zero that is sharp, or has little loss, is the plasmon at 13.50 eV.", "For light polarised in the direction in which the crystal conducts best, the ε₂ of the transitions between bands is already over 1 at 0.3 eV, the lowest energy that is looked at, so no onset is given. A clear window, in which it stays under 1 just above the plasmon, is looked for only where the plasmon lies under 5 eV.", "At 633 nm, by axis, ε is −12 + 12i along b, −4.8 + 21i at 39° from c and −3.8 + 16i at 35° from a. Depending on the polarisation, the reflectance runs from 55 to 70%, a contrast of 14 points by the unrounded values.", "The absorption of a small sphere of it in water has no strong, clear peak between 0.5 and 5 eV, but rises to 60 μm² per μm³ by 5 eV. The sphere's plasmon needs ε₁ near −3.5 and a small ε₂.", "From 2.94 eV to 4.04 eV, ε₁ is negative for one polarisation and positive for another, and that is the widest of several such stretches. But to count as hyperbolic it has to be larger in size than ε₂ in both, and no such range is 0.05 eV wide. Within that stretch it comes nearest at 3.80 eV, where ε is −3.2 + 12i along b and 1.9 + 14i at 8° from a."]}, "run_times": {"this_property": ["r²SCAN single point with independent-particle optics (11 atoms, 280 k-points, 140-point k-mesh for the optics, 165 bands, k·p interpolation between the k-points): 36 s on 16 vCPUs (AMD EPYC)."]}}